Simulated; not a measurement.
{"formula": "CaZnPBr", "space_group": "R-3m", "property": "electric field gradients and quadrupole couplings", "method": {"name": "r²SCAN+rVV10", "program": "dft", "known_error": "In our tests on 74 crystals, 83 quadrupole couplings of various elements lay typically 10% from the measured ones, and within 25% four times in five, though small ones can be far off."}, "notes": ["The gradients are for atoms at rest. Vzz is the tensor's principal value of largest size. A coupling is the size of eQVzz/h, for the isotope's tabulated quadrupole moment Q (Stone, IAEA, INDC(NDS)-0833, 2021).", "The remaining notes are on the crystal's structure and ground state.", "The gap in r²SCAN+rVV10 is typically 20 to 30% too narrow, by our tests."], "structure": {"cell": {"a": 4.045, "c": 39.667}, "sites": [["Ca", "6c", 0, 0, 0.0853], ["Zn", "6c", 0, 0, 0.3107], ["P", "6c", 0, 0, 0.3737], ["Br", "6c", 0, 0, 0.2067]], "relaxed_in": "r²SCAN+rVV10", "starting_structure": "a calculated one from the Alexandria database"}, "values": {"sites": {"Ca": {"Vzz_1e21_V_per_m2": -0.005, "asymmetry": 0.0, "isotope": "43Ca", "quadrupole_coupling_size_MHz": 0.0054, "highest_NQR_line_MHz": 0.0012}, "Zn": {"Vzz_1e21_V_per_m2": 0.84, "asymmetry": 0.0, "isotope": "67Zn", "quadrupole_coupling_size_MHz": 2.47, "highest_NQR_line_MHz": 0.74}, "P": {"Vzz_1e21_V_per_m2": -1.33, "asymmetry": 0.0}, "Br": {"Vzz_1e21_V_per_m2": 1.07, "asymmetry": 0.0, "Vzz_axis": "along c", "isotope": "79Br", "quadrupole_coupling_size_MHz": 8.0, "highest_NQR_line_MHz": 4.0}}}, "ground_state": {"method": "r²SCAN+rVV10", "program": "dft", "energy_above_hull_meV_per_atom": 13, "magnetic_order": "none"}, "notes_on_the_results": {"notes": ["By Löwdin's projections, Br's p orbital along the axis of Vzz holds 1.82 electrons, and the two across it 1.81 each on average. These counts move charge from anions to cations, so they compare only between sites with like neighbours, and to about 0.03 electron. In our tests an imbalance of under 0.2 electron followed the gradient poorly."]}, "run_times": {"this_property": ["r²SCAN+rVV10 single point with electric field gradients (8 atoms, 256 k-points): 21 s on 4 vCPUs (Intel Xeon).", "r²SCAN+rVV10 single point (8 atoms, 256 k-points): 23 s on 4 vCPUs (Intel Xeon).", "Together these used 2.9 vCPU-minutes."]}}